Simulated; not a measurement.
{"formula": "Li2PtH6", "space_group": "Fm-3m", "property": "relaxed structure and formation energy", "method": {"name": "r²SCAN", "program": "dft", "known_error": "On compounds other than oxides and halides in our tests, it missed measured formation enthalpies by 0.06 eV per atom and volumes by 1.6% on average. Its competing phases and elements may have used one too. Put on one zero, their energies agreed within 0.13 meV per atom in nine of ten, but about one magnetic run in fifty ended in another state."}, "notes": ["A learned potential took the relaxation's first steps, and DFT finished it. No distortion of lower symmetry was looked for, except any that an order of spins or orbitals brings, so the crystal may be unstable against one.", "The values with spin–orbit coupling rest on a further run, with no atom moved. All the others leave it out.", "The hull is built from a list of measured and predicted phases of these elements, in the same method. Most of those were relaxed by a learned potential and then loosely by DFT, which in a few left the potential's cell as it was.", "In our tests the cohesive energies of 22 transition metals missed by 0.4 eV per atom on average, and a compound carries its elements' errors in proportion.", "The formation energy leaves out zero-point energy, which matters with so much hydrogen.", "The formation energy is relative to bcc Li, fcc Pt and H₂ molecules.", "Our list of phases has no other structure of this formula, so none was compared.", "The gap in r²SCAN is typically 20 to 30% too narrow, by our tests."], "structure": {"cell": {"a": 6.692}, "sites": [["Li", "8c", 0.25, 0.25, 0.25], ["Pt", "4a", 0, 0, 0], ["H", "24e", 0.2436, 0, 0]], "relaxed_in": "r²SCAN", "before_relaxation": {"source": "a calculated one from the Materials Project", "space_group": "Fm-3m", "cell": {"a": 6.65}, "sites": [["Li", "8c", 0.25, 0.25, 0.25], ["Pt", "4a", 0, 0, 0], ["H", "24e", 0.2452, 0, 0]]}}, "values": {"formation_energy_eV_per_atom": -0.423, "energy_above_hull_meV_per_atom": 0, "cohesive_energy_eV_per_atom": 2.96, "band_gap_eV": 3.34, "gap_is_direct": false, "least_direct_gap_eV": 4.92, "density_g_per_cm3": 4.77, "volume_Å3_per_atom": 8.32, "magnetic_order": "none", "formation_energy_with_spin_orbit_eV_per_atom": -0.426, "band_gap_with_spin_orbit_eV": 3.28, "least_direct_gap_with_spin_orbit_eV": 4.71, "dimensions_of_bonding": 3, "is_polar": false, "nearest_neighbours_Å": {"Pt–H": 1.63, "Li–H": 2.37}, "neighbours": {"Li": "12 H at 2.37 Å [LiH₁₂ cuboctahedron]", "Pt": "6 H at 1.63 Å [PtH₆ octahedron]", "H": "1 Pt at 1.63 Å and 4 Li at 2.37 Å"}, "shortest_distances_of_other_pairs_Å": {"Li–Pt": 2.9, "Li–Li": 3.35}, "lowest_mixture_of_other_formulas": [{"formula": "Li2PtH4", "space_group": "P4/mmm", "share_of_atoms": 0.778, "formation_energy_eV_per_atom": -0.488, "structure_is_from": "our own calculations"}, {"formula": "H2", "share_of_atoms": 0.222}], "energy_above_that_mixture_meV_per_atom": -44}, "notes_on_the_results": {"notes": ["Through its 12 H, Li shares faces with 6 Li and 4 Pt, and corners with 12 Li. Through its 6 H, Pt shares faces with 8 Li.", "The relaxed crystal is itself among the listed phases, one from the Materials Project, and the Materials Project or the COD lists a sample in its space group.", "No moments survive from a start with parallel spins.", "The band gap is indirect, from a point near k = (0.38, 0.38, 0.02) to X. The least direct gap lies at a point near k = (0.89, 0, 0). Here k is in the reciprocal axes of the conventional cell."]}, "run_times": {"relaxation_and_ground_state": ["r²SCAN single point, 3 runs (9 atoms): from 4 s (5×5×5 k-mesh) to 5 s (8×8×8 k-mesh) on 4 vCPUs, summing to 14 s.", "r²SCAN relaxation (9 atoms, 5×5×5 k-mesh, 6 steps): 5 s on 4 vCPUs (AMD EPYC).", "r²SCAN single point with band energies, 3 runs (9 atoms, 5×5×5 k-mesh): from 4 s (bands at 22 k-points) to 5 s (bands at 32 k-points) on 4 vCPUs (AMD EPYC), summing to 14 s.", "r²SCAN+SOC single point with band energies (9 atoms, 5×5×5 k-mesh, bands at 10 k-points): 5 s on 4 vCPUs (Intel Xeon).", "Together these used 2.5 vCPU-minutes."]}}